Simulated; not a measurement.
{"formula": "CaPt5Sb2", "space_group": "Immm", "property": "optical response and colour of a metal", "method": {"name": "r²SCAN", "program": "dft", "known_error": "In our tests on 21 metals, its reflectance near 633 nm missed the measured one by 4 percentage points in the median, but by 19 to 28 in copper, TiN and AuAl₂, and in an earlier test by 38 in VN."}, "notes": ["The spectrum is that of independent particles, without local fields or spin–orbit coupling. The free electrons' damping isn't calculated, but taken as 0.1 eV. The transitions between bands are smeared by 0.1 eV, and their lifetimes, which would smooth peaks and dips, are left out.", "A reflectance is a flat surface's at normal incidence, and the colour is that of its mirror reflection in daylight. They and ε are means over polarisations. The film is free-standing and has that mean ε, and the sunlight is AM1.5G. The sphere is far smaller than the wavelength, and a value for a range is a mean over photon energy.", "The lowest plasmon is taken as the first energy at which ε₁ rises through zero with an ε₂ under 2, or under 5 if that zero is sharp. The strongest peak of energy loss can lie far higher. Over 8 eV ε₁ often grazes zero, so the plasmon can be many eV wide, and another zero could have counted. Its energy hasn't been tested against measurement."], "values": {"unscreened_plasma_energy_of_free_electrons_eV": 3.61, "least_unscreened_plasma_energy_over_polarisations_eV": 3.47, "polarisation_of_plasmon_and_onset": "none, as they are those of the mean ε", "lowest_plasmon_eV": 13.76, "interband_onset_eV": null, "reflectance_percent": {"450 nm": 46, "550 nm": 55, "633 nm": 57, "650 nm": 57}, "permittivity_at_633_nm": {"ε1": -4.1, "ε2": 18}, "interband_ε2": {"0.5 eV": 62, "0.75 eV": 50, "1 eV": 35, "1.25 eV": 28, "1.5 eV": 22, "2 eV": 18, "3 eV": 9.1, "5 eV": 7.3}, "plasmonic_quality_−ε1/ε2_at_633_nm": 0.23, "colour_CIELAB": {"L*": 79, "a*": -2, "b*": 9, "C*": 9}, "sunlight_absorbed_by_an_opaque_piece_percent": 42, "daylight_through_a_10_nm_film_percent": 28, "width_of_hyperbolic_range_eV": 0.0, "absorption_of_a_small_sphere_in_water_um2_per_um3": {"400 to 700 nm": 21, "700 to 1350 nm": 5.6}, "mean_interband_ε2_from_800_to_2500_nm": 38}, "structure": {"cell": {"a": 4.055, "b": 7.266, "c": 10.636}, "sites": [["Ca", "2a", 0, 0, 0], ["Pt", "2d", 0.5, 0, 0.5], ["Pt", "8l", 0, 0.1967, 0.3695], ["Sb", "4j", 0.5, 0, 0.2513]], "relaxed_in": "r²SCAN", "starting_structure": "a guess, made by putting other elements into a known structure and scaling its cell"}, "ground_state": {"method": "r²SCAN", "program": "dft", "energy_above_hull_meV_per_atom": 137, "magnetic_order": "none"}, "notes_on_the_results": {"notes": ["The free electrons' plasma energy is 3.61 eV (3.5 along a, 3.5 along b and 3.8 along c). The mean ε₁ first rises through zero at 3.30 eV, but with an ε₂ of 8.5 that is too damped to count as a plasmon. The lowest zero that is sharp, or has little loss, is the plasmon at 13.76 eV.", "The mean ε₂ of the transitions between bands is already over 1 at 0.3 eV, the lowest energy that is looked at, so no onset is given. A clear window, in which it stays under 1 just above the plasmon, is looked for only where the plasmon lies under 5 eV.", "At 633 nm, by axis, ε is −0.47 + 16i along a, −3.2 + 20i along b and −8.6 + 19i along c. Depending on the polarisation, it reflects 50% along a, 57% along b and 63% along c, a contrast of 13 points.", "The absorption of a small sphere of it in water has no strong, clear peak between 0.5 and 5 eV, but rises to 53 μm² per μm³ by 5 eV. The sphere's plasmon needs ε₁ near −3.5 and a small ε₂.", "From 6.35 eV to 8 eV, the highest that is looked at, ε₁ is negative for one polarisation and positive for another, and that is the widest of several such stretches. But to count as hyperbolic it has to be larger in size than ε₂ in both, and no such range is 0.05 eV wide. Within that stretch it comes nearest at 7.52 eV, where ε is 0.28 + 4.9i along a, −1.3 + 6.0i along b and 0.92 + 5.5i along c."]}, "run_times": {"this_property": ["r²SCAN single point with independent-particle optics (8 atoms, 384 k-points, 96-point k-mesh for the optics, 143 bands, k·p interpolation between the k-points): 70 s on 4 vCPUs (AMD EPYC)."]}}